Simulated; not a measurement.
{"defect": "C in place of O", "place": "1.5 Å from the electrode's outer plane at interface 1", "stack": "monoclinic HfO₂(010) between W(110) electrodes with 5.6 more O per nm²", "series": ["C in place of O, in a stack of monoclinic HfO₂(010) between W(110) electrodes with 5.6 more O per nm², by its depth", "Impurities in place of O at interface 1, in a stack of monoclinic HfO₂(010) between W(110) electrodes with 5.6 more O per nm², by the element", "C in place of O at the interface, for monoclinic HfO₂ between electrodes, by the electrode"], "model": "The clean cell has 255 atoms and an area of 107 Å², with sides of 10.6 and 10.2 Å. It repeats the electrode and the oxide with no vacuum, so it's a shorted capacitor with two interfaces, whose outer planes of metal are 21.5 Å apart. The electrode is 5 atomic planes of bcc W(110). It's strained by +1.9% and −1.6% in the plane, to fit the oxide, which has r²SCAN's lattice. The oxide has 6 O atoms beyond its formula for each interface. From interface 1 to 2, its planes of 8 cations have 14, 16, 16, 16, 16, 16, 16 and 14 O atoms before, between and after them. The learned potential PET-MAD annealed its faces from 2200 K, with springs that kept the electrode whole and the layers from mixing. r²SCAN took the lowest of 3 such stacks, tried 28 local disturbances on it (none of the last round lowered it by over 0.06 eV), and relaxed its atoms and period. It is one model, and a real interface has many structures.", "method": "Plane-wave PAW DFT, with waves that fade out about a cutoff of 510 eV and end at 561, a shifted 2×2×1 k-mesh and 0.2 eV of Gaussian smearing, extrapolated to none. The meta-GGA r²SCAN relaxed all the atoms. The screened hybrid HSE06, the meta-GGA LAK and the GGA PBEsol are single points on its structures. Each functional's last run had a search for lower electronic states, and a free spin unless a note says otherwise. A hybrid gives the oxide the widest gap of these, and is the least suited to the metal. The learned potential PET-MAD relaxed 11 starts at this site. r²SCAN relaxed 1 of the resulting forms. Before r²SCAN's lowest form was chosen, another learned potential relaxed 64 distortions of the best so far, and r²SCAN relaxed 3 of the new forms that it gave. The lattice is the clean stack's. Every formation energy includes r²SCAN's step to a 4×4×1 mesh, which is +0.02 eV. The oxide's band edges are its bulk's in the same functional, lined up by the potential at its inner atoms. The cell is neutral, so any charge on the defect comes from the electrodes, whose Fermi level sets it. Every value is for this cell's 9.4 × 10¹³ defects per cm², with no correction to a lone defect. Inside the oxide that density favours smaller charges, lowers a positive defect's levels and raises a negative one's. No value has vibrations or temperature.", "known_errors": "Against 10 measured barriers for electrons, in stacks with stoichiometric interfaces, HSE06 was 1.34 eV off on average (42% of their size), mostly too low. That failed our check, as it did no better between like cases than predicting no change. Against 8 measured barriers for electrons, in stacks with oxidised interfaces, HSE06 was 0.80 eV off on average (25% of their size), mostly too low. That failed our check, as it did no better between like cases than predicting no change. A defect's shift of the barrier had the measured sign in 9 of 9 cases in HSE06, as a median over sites, though 7 of those medians were under 0.1 eV. No formation energy or size of a shift was checked. Where this model's barriers differ from a real gate's, a defect inside the oxide can take another charge there, and its energy differs by about its charge times that. In r²SCAN, doubling the cell's area (at one k-point) lowered the formation energies of charged defects inside the oxide by 0.07 to 0.21 eV in HfO₂ (four cases, averaging 3.5% of their mean size) and by 0.4 to 0.5 eV in SiO₂ (three, 23%). It moved two in amorphous Al₂O₃ by −0.1 and +0.7 eV, the second of which had rebuilt the small cell's glass, and two at an interface by up to 0.06 eV. A harder search, from other random starts, agreed within 0.02 eV in 22 of 23 sampled cases, and lowered one O vacancy in a glass by 1.4 eV (23%). Both used only PET-MAD. Further starts from another learned potential lowered 5 of 50 cases by over 0.1 eV, by a median of 0.4 eV (19%) and up to 4.8, and the method says whether this case had those. No search annealed, so a lower form can still be missed, above all in a glass.", "conventions": "A formation energy exchanges atoms with graphite and O₂ molecules. A solid element has its r²SCAN structure and no spin. Edges and peaks count from the Fermi level, and the near atoms' places from the defect, with z rising through the oxide from interface 1 to 2. The barrier runs from the Fermi level to the oxide's conduction edge. The bands' shift fades towards a far electrode because the two are shorted. The barrier's shift follows that of the bands back to the nearer interface, and a positive one raises the electrode's effective work function. A peak is one in the density of Kohn–Sham states on the oxide's atoms near the defect, between −5 and +2.8 eV, and isn't a charge transition level. An orbital of both spins that lay wholly on those atoms would count as two states.", "the_site_in_the_clean_stack_in_r²SCAN": [{"atom": "O79", "bonds_angstrom": ["Hf 2.10", "Hf 2.13", "W 2.14", "W 2.28"], "bader_charge": -1.32}], "formation_energy_eV": {"HSE06": 4.32, "LAK": 4.59, "r²SCAN": 4.55, "PBEsol": 4.4}, "electron_barrier_of_the_clean_interface_eV": {"HSE06": 1.46, "LAK": 1.19, "r²SCAN": 1.08, "PBEsol": 0.84}, "shift_of_that_barrier_eV": {"HSE06": 0.11, "LAK": 0.11, "r²SCAN": 0.11, "PBEsol": 0.1}, "agreement_of_the_functionals": {"formation_energy": "the same sign in all, with a spread of 0.27 eV, or 6% of its mean size", "shift_of_the_barrier": "the same sign in all, with a spread of 0.01 eV, or 9% of its mean size"}, "relaxed_structure": {"r²SCAN": {"bonds_angstrom": {"C256": {"W68": 2.03, "W72": 2.07, "Hf88": 2.23, "Hf87": 2.36, "W75": 2.54}}, "new_bonds_between_host_atoms_angstrom": {"W69–O78": 2.5}, "largest_move_of_a_host_atom_angstrom": {"within 5 Å": 0.26, "beyond": 0.22}, "near_atoms_angstrom": {"C256": [0.0, 0.0, 0.0], "W68": [1.16, 0.61, -1.54], "W72": [-1.54, 0.03, -1.38], "Hf88": [1.4, -0.61, 1.63], "Hf87": [-1.05, 1.57, 1.41], "W75": [0.79, -2.06, -1.26], "O81": [-2.65, -1.05, -0.04], "O247": [1.39, -2.39, 0.69], "O77": [-2.34, 1.69, -0.2], "O245": [0.23, 2.89, 0.4], "O93": [-0.36, -1.65, 2.42], "O102": [0.19, 0.75, 2.86], "O80": [3.03, 0.13, 0.13], "W73": [-1.19, 2.75, -1.57], "W63": [-1.86, -2.68, -1.34], "Hf85": [-0.38, -3.37, 1.33], "O99": [-2.5, 0.65, 2.62]}}}, "other_minima_without_the_electronic_search": {"r²SCAN": [{"eV_higher": 0.14, "bonded_to": "three W and two Hf"}, {"eV_higher": 1.37, "bonded_to": "three W and two Hf"}]}, "electrons": {"HSE06": {"oxide_edges_nearest_the_defect_in_the_clean_stack_eV": {"valence": -4.23, "conduction": 1.46}, "those_edges_as_the_layer_of_defects_shifts_them_eV": {"valence": -4.14, "conduction": 1.54}, "peaks_that_it_adds_in_that_gap": [{"eV": -3.6, "state": "filled", "states_on_the_near_atoms": 1.0, "mostly_on": ["C256"]}], "bader_electrons_gained_by_the_electrode": -0.44, "bader_charges": {"C256": -1.66, "W68": 0.5, "W72": 0.96, "Hf88": 2.65, "Hf87": 2.67, "W75": 0.48}, "their_changes_from_the_clean_stack": {"W68": 0.05, "W72": 0.16, "Hf88": -0.1, "Hf87": -0.07, "W75": 0.06}, "spin_on_the_near_atoms_muB": 0.0, "shift_of_the_oxide's_bands_eV_by_distance_from_that_interface": {"5 Å": 0.08, "8 Å": 0.08, "11 Å": 0.05, "14 Å": 0.04, "17 Å": 0.02}}, "LAK": {"oxide_edges_nearest_the_defect_in_the_clean_stack_eV": {"valence": -3.62, "conduction": 1.19}, "those_edges_as_the_layer_of_defects_shifts_them_eV": {"valence": -3.53, "conduction": 1.27}, "peaks_that_it_adds_in_that_gap": [{"eV": -3.3, "state": "filled", "states_on_the_near_atoms": 1.1, "mostly_on": ["C256"]}], "bader_electrons_gained_by_the_electrode": -0.5, "bader_charges": {"C256": -1.75, "W68": 0.53, "W72": 1.0, "Hf88": 2.67, "Hf87": 2.69, "W75": 0.49}, "their_changes_from_the_clean_stack": {"W68": 0.08, "W72": 0.2, "Hf88": -0.09, "Hf87": -0.06, "W75": 0.07}, "spin_on_the_near_atoms_muB": 0.0, "shift_of_the_oxide's_bands_eV_by_distance_from_that_interface": {"5 Å": 0.08, "8 Å": 0.08, "11 Å": 0.05, "14 Å": 0.04, "17 Å": 0.02}}, "r²SCAN": {"oxide_edges_nearest_the_defect_in_the_clean_stack_eV": {"valence": -3.5, "conduction": 1.08}, "those_edges_as_the_layer_of_defects_shifts_them_eV": {"valence": -3.42, "conduction": 1.16}, "peaks_that_it_adds_in_that_gap": [{"eV": -3.09, "state": "filled", "states_on_the_near_atoms": 1.1, "mostly_on": ["C256"]}], "bader_electrons_gained_by_the_electrode": -0.42, "bader_charges": {"C256": -1.64, "W68": 0.49, "W72": 0.95, "Hf88": 2.6, "Hf87": 2.63, "W75": 0.47}, "their_changes_from_the_clean_stack": {"W68": 0.05, "W72": 0.16, "Hf88": -0.1, "Hf87": -0.07, "W75": 0.07}, "spin_on_the_near_atoms_muB": 0.0, "shift_of_the_oxide's_bands_eV_by_distance_from_that_interface": {"5 Å": 0.08, "8 Å": 0.08, "11 Å": 0.05, "14 Å": 0.04, "17 Å": 0.02}}, "PBEsol": {"oxide_edges_nearest_the_defect_in_the_clean_stack_eV": {"valence": -3.14, "conduction": 0.84}, "those_edges_as_the_layer_of_defects_shifts_them_eV": {"valence": -3.07, "conduction": 0.91}, "peaks_that_it_adds_in_that_gap": [{"eV": -2.88, "state": "filled", "states_on_the_near_atoms": 1.1, "mostly_on": ["C256"]}], "bader_electrons_gained_by_the_electrode": -0.38, "bader_charges": {"C256": -1.53, "W68": 0.46, "W72": 0.89, "Hf88": 2.49, "Hf87": 2.51, "W75": 0.45}, "their_changes_from_the_clean_stack": {"W68": 0.03, "W72": 0.13, "Hf88": -0.1, "Hf87": -0.07, "W75": 0.08}, "spin_on_the_near_atoms_muB": 0.0, "shift_of_the_oxide's_bands_eV_by_distance_from_that_interface": {"5 Å": 0.07, "8 Å": 0.07, "11 Å": 0.05, "14 Å": 0.03, "17 Å": 0.01}}}, "run_times": ["search of the defect's forms with the learned potential PET-MAD (255 atoms): 152 s on 16 vCPUs (Intel Xeon).", "relaxation with r²SCAN, 5 runs (255 atoms): 265 to 1,192 s each on 16 vCPUs (AMD EPYC, Intel Xeon).", "single point with r²SCAN, 4 runs (255 atoms): 250 to 2,129 s each on 32 vCPUs (AMD EPYC, Intel Xeon).", "relaxations with a learned potential, and not DFT (255 atoms): 9 s on one shared H100.", "single point with HSE06, 2 runs (255 atoms): 220 to 252 s each on one H200.", "single point with LAK, 2 runs (255 atoms): 1,233 to 1,964 s each on 32 vCPUs (AMD EPYC).", "single point with PBEsol, 2 runs (255 atoms): 559 to 809 s each on 32 vCPUs (AMD EPYC)."]}